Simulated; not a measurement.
{"material": "amorphous SiO₂/largely crystalline HfO₂ with an oxide layer of 75% Ag and 25% C", "family": "dipole layers between amorphous silica and largely crystalline hafnia", "design": {"dopant": "C", "codopant": "Ag", "share": 75}, "added_cations_1e14_per_cm2": {"Ag": 5.44, "C": 1.81}, "method": "Learned potentials made this structure. NEP89 quenched the two films, and PET-MAD relaxed them, and then, with every mass set to 25 u, melted the middle of the stack at 5000 K, held it at 3200 K for 4.5 ps, cooled it to 1400 K in 9 ps and then to 100 K, and relaxed it. r²SCAN at 500 eV (PAW, Γ point, dipole correction) then relaxed it for up to 12 steps, towards 0.12 eV/Å. Atoms tagged 0 stayed where the potentials put them, and those tagged 2 moved as one body. The undoped stacks' and crystalline oxides' values were calculated beforehand in the DFT code, with the same PAW files. A threshold shift is the vacuum step of a blank, which is the same stack with a layer of HfO₂, less this stack's. In trials with C alone, no chain of bonds joined the silica to the hafnia in 12 of 16 cells. The shift of such a cell is that of two separate faces with the oxide between them, and not of a bonded gate stack. About half of the carbon was free CO₂.", "check_against_measurements": "This method missed its check: for six elements, differences between mean shifts were 0.32 V off, where 0.25 was allowed and predicting no change gives 0.44. That supports a large change's direction, and not its size. The other quantities are unchecked. No measured shift was compared for Ag. No measured shift was compared for C.", "limits": "There is no silicon channel, gate metal or fixed charge, and the layer was put at the interface by hand. The potentials have no explicit long-range electrostatics. PET-MAD's energies favour large dipoles more than r²SCAN's do, so it probably exaggerates differences between layers. The slab's free faces can set its gap. The melt's height is fixed by an assumed volume for each oxide, which the added thickness mostly repeats.", "note": "This is one small glass. Its step scatters from glass to glass by 0.6 to 1.2 V, depending on the layer, so only the mean of many is a prediction. A state's shares are as the DFT code divides it among the atoms, and another division would give other shares.", "zero_of_the_shifts": "The blank only adds HfO₂ to HfO₂, which should shift nothing, yet its vacuum step lies 0.26 ± 0.05 V from that of the stack with no layer, for an unknown cause. So the zero of these shifts is unsure by about that much, and those from the blank were mostly more negative than the measured ones.", "threshold_shift_of_all_cells_V": {"mean": -0.906, "standard_error": 0.093, "cells": 125, "mean_from_the_stack_with_no_layer": -0.631}, "r2SCAN": {"vacuum_step_hafnia_less_silica_eV": -0.569, "slab_gap_eV": 1.797, "highest_filled_state_shares": {"Si": 0.0, "O": 0.4, "Hf": 0.03, "Ag": 0.57, "C": 0.0}, "lowest_empty_state_shares": {"Si": 0.01, "O": 0.35, "Hf": 0.04, "Ag": 0.59, "C": 0.01}, "threshold_shift_V": -1.284, "largest_force_left_eV_per_angstrom": 0.132, "dopants": {"Ag": {"effective_coordination_number": 2.71, "oxygen_bond_angstrom": 2.254, "share_of_its_oxygens_on_Si": 0.0, "share_of_its_oxygens_on_Hf": 0.86}, "C": {"effective_coordination_number": 2.48, "oxygen_bond_angstrom": 1.22, "share_of_its_oxygens_on_Si": 0.0, "share_of_its_oxygens_on_Hf": 0.4}}, "Si_O_Si_bridges": 48, "oxygens_on_one_Si": 0, "O_O_bonds": 0}, "structure_from_the_learned_potentials": {"cell_angstrom": [10.5, 10.5, 29.0], "elements": "Si Si Si O O O O O Si O O O O O O O O O Si O Si O O O Si O O O O O Si O Si O O Si Si O Si Si Si O O O Si O O O Si O O Si O Si Si O O O O O O O O Si O O O Si Si O Si Si Hf O O Hf Hf O Hf O O O O O O Hf O Hf O Hf Hf O O Hf Hf O O O O Hf O O Hf O O O O Hf Hf Hf O Hf O O O O O Hf O O O O O Hf O Hf Hf O Hf O O O Hf O Hf O O O O O Hf O O O O O O Ag Ag C O Ag O O Ag C Ag Ag O", "tags": "101000110010010110110100101010110101100011110110011011010001100101011000122122212221121222221212122211121121112211112121112121221111222221211121111111111111111", "positions_angstrom": [[4.954, 8.094, 11.282], [5.356, 6.507, 5.834], [5.489, 1.672, 9.168], [4.18, 5.397, 5.673], [1.628, 4.806, 5.601], [1.114, 8.47, 7.768], [4.578, 2.483, 10.249], [4.765, 3.93, 12.416], [8.049, 5.33, 6.046], [6.78, 2.412, 8.499], [0.042, 1.412, 12.302], [6.089, 2.103, 5.982], [2.906, 4.525, 7.897], [2.829, 2.086, 12.37], [0.042, 10.028, 5.969], [8.702, 3.132, 11.523], [5.014, 6.67, 12.096], [6.75, 5.894, 5.241], [2.93, 5.596, 9.114], [5.849, 9.234, 12.036], [1.043, 8.726, 6.176], [5.509, 7.955, 9.767], [2.514, 9.02, 5.617], [9.442, 9.755, 8.302], [0.347, 1.796, 9.432], [4.476, 9.098, 7.52], [3.387, 8.486, 11.117], [7.927, 3.803, 6.554], [1.904, 10.11, 12.384], [8.487, 1.21, 6.751], [9.663, 4.172, 10.7], [1.645, 1.244, 10.242], [0.017, 8.71, 8.926], [10.427, 5.097, 11.784], [3.513, 2.834, 5.96], [1.587, 1.108, 11.863], [9.089, 1.545, 11.552], [0.571, 7.324, 5.515], [4.574, 1.642, 6.333], [4.758, 7.742, 8.354], [4.358, 2.456, 11.845], [9.462, 1.153, 10.027], [6.07, 0.437, 10.065], [5.344, 1.311, 12.477], [0.358, 5.767, 5.954], [0.27, 3.363, 9.81], [0.866, 9.17, 10.214], [5.62, 6.753, 7.417], [9.351, 6.058, 8.48], [1.614, 5.855, 10.033], [8.836, 5.014, 9.605], [4.083, 9.208, 5.939], [4.096, 5.16, 10.17], [1.297, 5.931, 11.653], [9.804, 0.37, 7.173], [9.675, 7.399, 9.31], [4.896, 7.964, 5.215], [0.142, 5.61, 7.575], [4.504, 1.344, 7.938], [7.86, 0.609, 12.058], [2.65, 5.374, 12.367], [0.369, 1.413, 7.878], [4.37, 0.25, 5.516], [4.16, 5.314, 11.783], [9.456, 5.36, 5.219], [1.164, 7.481, 12.142], [3.315, 7.041, 8.52], [1.83, 8.786, 11.452], [6.317, 0.247, 11.662], [8.207, 6.273, 7.366], [3.06, 4.377, 6.274], [7.349, 2.369, 6.963], [0.931, 3.954, 15.622], [9.938, 5.303, 23.729], [6.441, 8.11, 23.784], [8.125, 0.006, 19.675], [1.191, 9.261, 23.353], [9.94, 0.053, 23.73], [8.188, 4.01, 23.358], [2.753, 8.273, 16.307], [1.19, 7.791, 21.963], [1.188, 5.266, 21.771], [2.938, 5.303, 23.725], [9.736, 9.25, 19.524], [10.193, 8.758, 16.622], [2.94, 1.427, 22.255], [2.416, 3.617, 19.116], [8.191, 9.26, 23.358], [6.436, 2.86, 23.785], [6.438, 1.424, 22.26], [1.189, 4.011, 23.353], [8.187, 2.539, 21.971], [1.553, 8.919, 18.54], [2.94, 6.677, 22.255], [6.229, 7.624, 18.284], [4.698, 0.016, 21.772], [2.737, 6.511, 20.077], [2.94, 8.113, 23.78], [4.695, 5.267, 21.773], [4.69, 4.011, 23.355], [4.74, 1.617, 18.304], [2.727, 3.331, 16.266], [0.976, 10.48, 19.679], [8.19, 7.79, 21.969], [0.728, 5.371, 14.401], [6.965, 5.908, 14.793], [8.188, 5.264, 21.774], [1.236, 5.097, 19.681], [10.117, 7.689, 18.257], [9.285, 2.727, 18.476], [4.692, 7.791, 21.966], [9.937, 1.424, 22.257], [1.141, 6.272, 17.974], [10.012, 6.545, 20.121], [4.74, 6.368, 17.82], [6.616, 9.26, 19.475], [8.188, 0.014, 21.775], [4.869, 0.083, 19.641], [6.439, 5.301, 23.732], [6.493, 1.209, 20.219], [6.551, 8.619, 16.608], [10.131, 3.741, 17.057], [1.188, 0.016, 21.771], [8.256, 5.418, 19.675], [9.942, 8.112, 23.781], [3.064, 7.339, 18.206], [4.693, 9.261, 23.355], [1.187, 2.54, 21.964], [2.862, 2.115, 17.859], [4.322, 8.818, 18.77], [9.974, 4.048, 19.828], [2.888, 0.809, 19.98], [6.441, 6.674, 22.259], [4.69, 2.541, 21.965], [9.938, 6.676, 22.256], [6.44, 0.051, 23.734], [2.941, 0.053, 23.723], [6.551, 6.43, 20.095], [2.937, 2.863, 23.779], [0.595, 0.253, 14.936], [1.452, 9.785, 16.528], [7.071, 3.686, 15.447], [9.94, 2.862, 23.782], [8.284, 1.034, 17.988], [0.265, 2.4, 14.609], [1.05, 1.007, 17.906], [9.9, 1.299, 20.1], [6.417, 1.726, 16.794], [4.915, 9.873, 16.228], [7.017, 4.802, 15.125], [9.018, 1.102, 14.967], [5.081, 4.237, 19.642], [7.626, 3.806, 18.696], [8.256, 6.823, 18.128], [7.957, 9.934, 15.8], [10.255, 1.226, 14.858], [1.817, 6.917, 15.085], [3.908, 1.828, 14.753], [3.118, 0.526, 16.388]]}, "structure_after_r2SCAN": {"cell_angstrom": [10.5, 10.5, 29.0], "elements": "Si Si Si O O O O O Si O O O O O O O O O Si O Si O O O Si O O O O O Si O Si O O Si Si O Si Si Si O O O Si O O O Si O O Si O Si Si O O O O O O O O Si O O O Si Si O Si Si Hf O O Hf Hf O Hf O O O O O O Hf O Hf O Hf Hf O O Hf Hf O O O O Hf O O Hf O O O O Hf Hf Hf O Hf O O O O O Hf O O O O O Hf O Hf Hf O Hf O O O Hf O Hf O O O O O Hf O O O O O O Ag Ag C O Ag O O Ag C Ag Ag O", "tags": "101000110010010110110100101010110101100011110110011011010001100101011000122122212221121222221212122211121121112211112121112121221111222221211121111111111111111", "positions_angstrom": [[4.95, 8.112, 11.286], [5.356, 6.507, 5.834], [5.489, 1.676, 9.181], [4.18, 5.397, 5.673], [1.628, 4.806, 5.601], [1.114, 8.47, 7.768], [4.602, 2.496, 10.269], [4.741, 3.942, 12.457], [8.049, 5.33, 6.046], [6.78, 2.412, 8.499], [0.071, 1.508, 12.376], [6.089, 2.103, 5.982], [2.906, 4.525, 7.897], [2.846, 2.107, 12.364], [0.042, 10.028, 5.969], [8.704, 3.146, 11.517], [4.976, 6.684, 12.106], [6.75, 5.894, 5.241], [2.937, 5.592, 9.114], [5.88, 9.233, 12.018], [1.043, 8.726, 6.176], [5.503, 7.94, 9.768], [2.514, 9.02, 5.617], [9.442, 9.755, 8.302], [0.354, 1.796, 9.446], [4.476, 9.098, 7.52], [3.397, 8.552, 11.11], [7.927, 3.803, 6.554], [1.859, 10.138, 12.389], [8.487, 1.21, 6.751], [9.672, 4.182, 10.712], [1.652, 1.27, 10.264], [0.017, 8.71, 8.926], [10.44, 5.12, 11.794], [3.513, 2.834, 5.96], [1.598, 1.159, 11.895], [9.115, 1.567, 11.604], [0.571, 7.324, 5.515], [4.574, 1.642, 6.333], [4.758, 7.742, 8.354], [4.372, 2.445, 11.877], [9.504, 1.136, 10.087], [6.091, 0.438, 10.056], [5.384, 1.316, 12.457], [0.358, 5.767, 5.954], [0.259, 3.37, 9.8], [0.881, 9.22, 10.177], [5.62, 6.753, 7.417], [9.351, 6.058, 8.48], [1.604, 5.837, 10.0], [8.843, 5.026, 9.614], [4.083, 9.208, 5.939], [4.085, 5.158, 10.184], [1.296, 5.972, 11.611], [9.804, 0.37, 7.173], [9.68, 7.399, 9.307], [4.896, 7.964, 5.215], [0.142, 5.61, 7.575], [4.504, 1.344, 7.938], [7.887, 0.611, 12.072], [2.613, 5.381, 12.367], [0.369, 1.413, 7.878], [4.37, 0.25, 5.516], [4.134, 5.316, 11.798], [9.456, 5.36, 5.219], [1.149, 7.517, 12.039], [3.315, 7.041, 8.52], [1.83, 8.836, 11.43], [6.344, 0.255, 11.659], [8.207, 6.273, 7.366], [3.06, 4.377, 6.274], [7.349, 2.369, 6.963], [0.933, 4.992, 15.626], [9.99, 6.85, 24.122], [6.493, 9.657, 24.178], [8.177, 1.582, 20.063], [1.243, 10.808, 23.747], [9.992, 1.6, 24.124], [8.24, 5.557, 23.752], [2.658, 9.673, 16.681], [1.242, 9.338, 22.356], [1.24, 6.813, 22.164], [2.99, 6.85, 24.118], [9.786, 10.803, 19.971], [10.175, 10.29, 17.058], [2.992, 2.974, 22.648], [2.485, 5.179, 19.375], [8.244, 10.807, 23.751], [6.488, 4.407, 24.179], [6.491, 2.971, 22.653], [1.241, 5.558, 23.746], [8.239, 4.086, 22.365], [1.595, 10.465, 18.944], [2.992, 8.224, 22.648], [6.274, 9.134, 18.674], [4.75, 1.563, 22.166], [2.805, 8.054, 20.478], [2.992, 9.66, 24.174], [4.747, 6.814, 22.166], [4.742, 5.558, 23.749], [4.771, 3.04, 18.593], [2.694, 4.614, 16.483], [1.018, 12.036, 20.073], [8.242, 9.337, 22.362], [0.93, 6.57, 14.651], [6.35, 7.361, 15.084], [8.241, 6.81, 22.168], [1.307, 6.638, 20.066], [10.152, 9.241, 18.71], [9.383, 4.246, 18.725], [4.744, 9.338, 22.36], [9.989, 2.972, 22.651], [1.168, 7.842, 18.418], [10.052, 8.056, 20.53], [4.752, 7.893, 18.199], [6.695, 10.824, 19.762], [8.241, 1.561, 22.169], [4.921, 1.622, 20.018], [6.491, 6.848, 24.125], [6.54, 2.748, 20.595], [6.532, 9.992, 16.922], [10.183, 4.974, 17.118], [1.24, 1.563, 22.164], [8.308, 6.92, 20.046], [9.995, 9.659, 24.174], [3.087, 8.89, 18.6], [4.745, 10.808, 23.749], [1.239, 4.087, 22.357], [2.895, 3.587, 18.194], [4.371, 10.347, 19.154], [10.084, 5.582, 20.058], [2.935, 2.359, 20.351], [6.493, 8.221, 22.652], [4.742, 4.088, 22.359], [9.991, 8.222, 22.65], [6.492, 1.598, 24.127], [2.993, 1.6, 24.117], [6.6, 7.948, 20.475], [2.99, 4.41, 24.172], [0.706, 1.577, 15.176], [1.455, 11.258, 16.895], [6.099, 5.088, 15.479], [9.992, 4.409, 24.176], [8.388, 2.528, 18.325], [0.156, 3.567, 14.422], [1.089, 2.516, 18.269], [9.95, 2.864, 20.474], [6.517, 2.845, 17.151], [4.884, 11.225, 16.484], [6.226, 6.235, 15.288], [9.049, 2.099, 14.796], [4.768, 6.124, 19.909], [7.774, 5.364, 18.945], [8.306, 8.364, 18.547], [7.994, 11.18, 16.019], [10.263, 2.388, 14.812], [1.798, 8.18, 15.51], [4.303, 3.275, 15.281], [3.138, 1.937, 16.734]]}, "run_times": ["melt and quench of 2 cells with the learned potential PET-MAD, 64 runs (159 atoms): 2,135 to 7,452 s each on 4 vCPUs (AMD EPYC, Intel Xeon).", "r²SCAN relaxation, 126 runs (159 atoms): 114 to 886 s each on 16 vCPUs (AMD EPYC, Intel Xeon).", "HSE06 single point, 4 runs (159 atoms): 567 to 666 s each on 16 vCPUs (AMD EPYC, Intel Xeon)."]}